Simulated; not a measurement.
{"formula": "Mg2SiO4", "space_group": "Pnma", "property": "point defect", "of": {"defect": "Al on Si's site"}, "method": {"name": "HSE06 supercell at one k-point, with the atoms held where r²SCAN left them after a search in PBEsol, and corrected for its size", "program": "VASP 6.6.1, with our DFT code for the band gap and the permittivities, and pydefect 0.10.1 for the correction", "known_error": "Only two deep acceptors' levels were checked, which were 0.06 and 0.13 eV deeper than measured; it binds localised holes less deeply than our study in r²SCAN, by up to 2 eV in the widest gaps."}, "notes": ["Charges from +1 to −1 were calculated, in a supercell of 112 atoms whose images lie 11.2 Å apart. There, at one mean-value k-point, away from Γ, VASP relaxed eight defect structures with PBEsol, and then, with r²SCAN, the best at each charge that the defect held. A relaxation stops, often at its first step in the second functional, once it is predicted to gain under 4 meV more in the first or 8 meV in the second, and that gain is counted. One that runs out of steps may have up to 50 meV left. The size correction (after Kumagai and Oba) uses a static permittivity of 6.7 to 7.2 by axis.", "Only the nearest neighbours are listed, so longer bonds may be left out.", "The remaining notes are on the crystal's structure and ground state.", "The gap in r²SCAN is typically 20 to 30% too narrow, by our tests."], "caution": "Some of these results are doubtful; see the notes after them.", "structure": {"cell": {"a": 10.184, "b": 5.974, "c": 4.752}, "sites": [["Mg", "4a", 0, 0, 0], ["Mg", "4c", 0.2232, 0.25, 0.4913], ["Si", "4c", 0.4062, 0.25, 0.9259], ["O", "4c", 0.0535, 0.25, 0.7221], ["O", "4c", 0.4085, 0.25, 0.2659], ["O", "8d", 0.163, 0.5326, 0.2764]], "relaxed_in": "r²SCAN", "starting_structure": "a measured one from the Crystallography Open Database"}, "values": {"host_band_gap_eV": 6.7, "stable_charges": [0, -1], "further_charges_may_be_stable": true, "transition_levels": [{"charges": "0/-1", "above_valence_band_eV": 1.17, "below_conduction_band_eV": 5.53}]}, "ground_state": {"method": "r²SCAN", "program": "our DFT code", "energy_above_hull_meV_per_atom": 0, "magnetic_order": "none"}, "notes_on_the_results": {"notes": ["VASP then ran HSE06 on two of the defect's structures and on the perfect cell, with the atoms held. Those are the states that were stable in r²SCAN or might become so, and the hybrid hasn't tested any other charge. The valence-band top is the perfect cell's highest level, moved by r²SCAN's step from its k-point to the true top, and the gap of 6.7 eV is HSE06's by our DFT code.", "As the Fermi level rises through the gap, the defect's charge goes from 0 to −1. (0/−1) lies 1.17 eV above the valence-band top and 5.53 eV below the conduction-band bottom. No positive state was found to be stable in the gap (but no starting structure put a second hole into the first one's distortion).", "Counting from the valence-band top, the study from r²SCAN's energies, in the same gap, has (0/−1) at 2.09 eV. That study's energy at a charge of 0 isn't plain r²SCAN's, whose self-interaction tends to spread a carrier. The trapped hole's energy is taken from its orbital, as calculated in the same structure without that carrier.", "At a charge of −1, it has 4 O at 1.72 to 1.78 Å, where Si had 4 O at 1.62 to 1.66 Å. At a charge of 0, with one unpaired electron and 91% of the atoms' spin on two O, it has 4 O at 1.69 to 1.80 Å, where Si had 4 O at 1.62 to 1.66 Å.", "With self-interaction taken out, the study in r²SCAN traps a hole 2.09 eV from the valence-band top, at a charge of 0. Methods can differ by half an eV or more on such a carrier, even on one structure.", "HSE06 often makes so wide a gap too narrow, by a few tenths of an eV or, in the widest, by over 2 eV, so levels may lie further from one edge or both than is given, and one just inside the true gap may be missed.", "The remaining notes are on the crystal's structure and ground state.", "Only estimates put some other structures of this formula higher, so one may still be lower. They rest partly on a stored DFT result in ABINIT's r²SCAN, shifted by a fit to the scale of our DFT code's r²SCAN, and partly on structures that a learned potential relaxed, and DFT didn't."]}, "run_times": {"this_property": ["Our DFT code, r²SCAN single point (28 atoms, 36 k-points): 11 s on 4 vCPUs (AMD EPYC).", "Our DFT code, HSE06 single point (28 atoms, 16 k-points): 35 s on 16 vCPUs (AMD EPYC).", "Our DFT code, r²SCAN single point with band energies (28 atoms, 90 k-points, bands at 4 k-points): 19 s on 4 vCPUs (AMD EPYC).", "Our DFT code, r²SCAN DFPT Γ-point phonons, permittivity and Born charges with their ground state (28 atoms, 36 k-points, further k-points of its own for the field's response): 73 s on 16 vCPUs (Intel Xeon).", "pydefect, finite-size charge corrections, 15 runs: 2 to 4 s each on 4 vCPUs (AMD EPYC), summing to 42 s.", "Its runs, timed or not, include those on the perfect crystal, and the semilocal search for the defect's structures."]}}